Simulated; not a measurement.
{"formula": "MoSe2Cl12", "space_group": "Fdd2", "property": "band gap", "method": {"name": "HSE06, without phonons or spin–orbit coupling", "program": "dft", "known_error": "In our one test on a magnet of a 4d or 5d metal HSE06's gap was about 2 eV wider than the measured one, and in 44 magnetic insulators of 3d metals it missed by 0.7 eV on average."}, "notes": ["HSE06's band edges were sought on its k-mesh, at points where the ground state's bands lie at or near their edges, and where its own levels pointed to a narrower gap. So a place that symmetry doesn't fix is usually taken from those bands, and is only rough.", "An atomic sphere holds only a third to three quarters of a 4d or 5d ion's spin.", "Coordinates of k are in the reciprocal axes of the conventional cell.", "The remaining notes are on the crystal's structure and ground state.", "r²SCAN+U+rVV10 can choose the wrong magnetic order, or give one to a crystal that really has none."], "caution": "The crystal's structure or ground state is in some doubt; see the notes after the results.", "structure": {"cell": {"a": 11.507, "b": 12.526, "c": 21.282}, "sites": [["Mo", "8a", 0, 0, 0], ["Se", "16b", 0.0086, 0.2208, 0.5817], ["Cl", "16b", 0.1162, 0.1652, 0.5038], ["Cl", "16b", 0.1206, 0.1595, 0.6577], ["Cl", "16b", 0.1191, 0.1609, 0.9997], ["Cl", "16b", 0.1199, 0.4248, 0.5801], ["Cl", "16b", 0.12, 0.4059, 0.079], ["Cl", "16b", 0.1207, 0.4196, 0.4231]], "relaxed_in": "r²SCAN+U+rVV10 (U = 2.7 eV on Mo)", "starting_structure": "a measured one from the Crystallography Open Database"}, "values": {"band_gap_eV": 1.52, "gap_type": "direct", "valence_top_at": "near k = (0.67, 0, 0)", "conduction_bottom_at": "near k = (0.67, 0, 0)", "least_direct_gap_eV": 1.52, "sizes_of_the_largest_moments_within_atomic_spheres_μB": {"Mo": 1.35}}, "ground_state": {"method": "r²SCAN+U+rVV10", "program": "dft", "energy_above_hull_meV_per_atom": 0, "band_gap_eV": 1.21, "magnetic_order": "ferromagnetic", "kind_of_order_is_decided_in_this_method": false}, "notes_on_the_results": {"notes": ["Both edges belong to the majority spin.", "The remaining notes are on the crystal's structure and ground state.", "The magnetic order is undecided, since the lowest states are too close to rank with confidence.", "The gap in r²SCAN+U+rVV10 may be too narrow, but a U on Mo or W can also open a gap in a crystal that is really a metal."]}, "run_times": {"this_property": ["HSE06 single point with band energies (30 atoms, 9 k-points, bands at 6 k-points, spin-polarised): 1.8 min on 16 vCPUs (AMD EPYC).", "HSE06 single point with band energies (30 atoms, 9 k-points, bands at 6 k-points, spin-polarised): 2.5 min on 32 vCPUs (Intel Xeon).", "PBEsol+U single point, 2 runs (30 atoms, 9 k-points, spin-polarised): 13 to 66 s each on 4 vCPUs.", "PBEsol+U search for the lowest filling of the orbitals (30 atoms, 9 k-points, spin-polarised, light settings): 13 min on 4 vCPUs (Intel Xeon).", "Together these used 2.8 vCPU-hours."]}}